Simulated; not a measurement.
{"formula": "NaN2HO6", "space_group": "C2/c", "property": "spin–orbit splittings at the band edges", "method": {"name": "r²SCAN with spin–orbit coupling", "program": "dft", "known_error": "In our tests on 11 semiconductors with no atom heavier than tellurium, r²SCAN's split-off energies were typically 5% under the measured ones (in Carrier and Wei, arXiv:cond-mat/0403409), while its gaps are usually too narrow, and its spin splittings have had only one test against measurement (Sakano et al., arXiv:1205.3005)."}, "notes": ["The bands, and so the gap, were made self-consistent with spin–orbit coupling, with no atom moved.", "The crystal has an inversion, which with time reversal keeps every level twofold, so no band's spins are split.", "Coordinates of k are in the reciprocal axes of the conventional cell.", "The remaining notes are on the crystal's structure and ground state.", "The gap in r²SCAN is typically 20 to 30% too narrow, by our tests."], "structure": {"cell": {"a": 10.496, "b": 7.831, "c": 7.132, "beta": 129.5}, "sites": [["Na", "4e", 0, 0.1776, 0.25], ["N", "8f", 0.2212, 0.4449, 0.8627], ["H", "4e", 0, 0.6556, 0.25], ["O", "8f", 0.1095, 0.3274, 0.7375], ["O", "8f", 0.1415, 0.0803, 0.0757], ["O", "8f", 0.1872, 0.4238, 0.418]], "relaxed_in": "r²SCAN", "starting_structure": "a calculated one from the Alexandria database"}, "values": {"r²SCAN_gap_without_the_coupling_eV": 3.97, "r²SCAN_gap_with_the_coupling_eV": 3.97, "valence_top_at": "zone-boundary point k = (1, 0, 0)", "conduction_bottom_at": "zone-boundary point k = (0.5, 0.5, 0)", "valence_spin_splitting_meV": 0, "valence_spin_splitting_coefficient_α_eV_Å": 0, "conduction_spin_splitting_meV": 0, "conduction_spin_splitting_coefficient_α_eV_Å": 0}, "ground_state": {"method": "r²SCAN", "program": "dft", "energy_above_hull_meV_per_atom": 25, "magnetic_order": "none"}, "notes_on_the_results": {"notes": ["Without the coupling, neither edge is a threefold level that lies clear of the other bands, so no split-off energy is given."]}, "run_times": {"this_property": ["r²SCAN+SOC single point with band energies (20 atoms, 45 k-points, with a search for the band edges over many further k-points): 27 s on 16 vCPUs (Intel Xeon)."]}}